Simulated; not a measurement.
{"formula": "TlAlF4", "space_group": "I4/mcm", "property": "orbital make-up of the electronic states", "method": {"name": "r²SCAN, with Löwdin's projections of the states", "program": "our DFT code", "known_error": "In our tests on 61 crystals, our DFT code and VASP agreed within 0.05 eV on a centre and 1 point on a share nine times in ten, but another choice of orbitals often changes a share by 10 to 60% of itself, and typically moves a centre by 0.1 eV, or by 0.3 for an early metal's d and 0.7 for a metal's p."}, "notes": ["Our DFT code projects the states on free atoms' orbitals, made orthogonal by Löwdin's method, and our own script averages over energy, so counts and shares are approximate.", "A shell's centre is the mean energy of the middle 80% of its filled states, over all its element's atoms, and its marks are the means around their 10% and 90% points. Its count includes its share of the bonds, so a formally empty shell has one too.", "What a shell has below the lowest energy that is counted, as in the 2s bands of N, O and F, is left out, so its count can be short.", "Energies are from the valence-band top, and states are counted down to −12 eV, or −17 for Tl 6s. A shell may have gaps between its marks, so its centre is a mean and needn't be a level. Weight in a distant band can pull a mark far out, and the centre too.", "The shares of the highest filled and the lowest empty state are means over any states that are degenerate with them. Those within 0.3 eV can differ, since a flatter band nearby can outweigh that state.", "The rest of the states lies in shells that aren't named, such as most elements' outer s, or in no orbital, as between the atoms.", "These states are calculated without spin–orbit coupling, which would split Tl 6p.", "The remaining notes are on the crystal's structure and ground state.", "Without spin–orbit coupling, the gap in r²SCAN of a halide of Tl or Pb is typically about 10% too narrow.", "With spin–orbit coupling a gap in r²SCAN is usually too narrow, so it needn't be nearer the real one than the gap without."], "structure": {"cell": {"a": 5.094, "c": 12.707}, "sites": [["Tl", "4b", 0, 0.5, 0.25], ["Al", "4c", 0, 0, 0], ["F", "8f", 0, 0, 0.1394], ["F", "8h", 0.2052, 0.7052, 0]], "relaxed_in": "r²SCAN", "starting_structure": "a calculated one from the Materials Project"}, "values": {"filled_shells": {"Tl 6s": {"electrons_per_atom": 1.8, "centre_eV": -1.78, "lower_mark_eV": -4.5, "upper_mark_eV": -0.2}, "Tl 6p": {"electrons_per_atom": 0.4, "centre_eV": -3.27, "lower_mark_eV": -4.6, "upper_mark_eV": -1.3}, "Al 3p": {"electrons_per_atom": 0.5, "centre_eV": -4.78, "lower_mark_eV": -6.3, "upper_mark_eV": -3.0}, "F 2p": {"electrons_per_atom": 5.7, "centre_eV": -3.16, "lower_mark_eV": -5.5, "upper_mark_eV": -1.7}}, "shares_within_0.3_eV_of_the_valence_band_top_percent": {"Tl 6s": 54, "F 2p": 44, "Tl 6p": 1, "the rest": 1}, "shares_within_0.3_eV_of_the_conduction_band_bottom_percent": {"Tl 6p": 82, "F 2p": 7, "Al 3p": 1, "Tl 6s": 1, "the rest": 10}, "shares_of_the_highest_filled_state_percent": {"F 2p": 50, "Tl 6s": 49}, "shares_of_the_lowest_empty_state_percent": {"Tl 6p": 83, "F 2p": 6, "the rest": 11}}, "ground_state": {"method": "r²SCAN", "program": "our DFT code", "energy_above_hull_meV_per_atom": 0, "magnetic_order": "none"}, "run_times": {"this_property": ["Our DFT code, r²SCAN single point with density of states (12 atoms, 6×6×6 k-mesh, 12×12×12 k-mesh for the density of states): 8 s on 16 vCPUs (AMD EPYC)."]}}